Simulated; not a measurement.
{"formula": "Zr2Pt4Zn3", "space_group": "C2/m", "property": "optical response and colour of a metal", "method": {"name": "r²SCAN", "program": "dft", "known_error": "In our tests on 21 metals, its reflectance near 633 nm missed the measured one by 4 percentage points in the median, but by 19 to 28 in copper, TiN and AuAl₂, and in an earlier test by 38 in VN."}, "notes": ["The spectrum is that of independent particles, without local fields or spin–orbit coupling. The free electrons' damping isn't calculated, but taken as 0.1 eV. The transitions between bands are smeared by 0.1 eV, and their lifetimes, which would smooth peaks and dips, are left out.", "A reflectance is a flat surface's at normal incidence, and the colour is that of its mirror reflection in daylight. They and ε are means over polarisations. The film is free-standing and has that mean ε, and the sunlight is AM1.5G. The sphere is far smaller than the wavelength, and a value for a range is a mean over photon energy.", "The lowest plasmon is taken as the first energy at which ε₁ rises through zero with an ε₂ under 2, or under 5 if that zero is sharp. The strongest peak of energy loss can lie far higher. Over 8 eV ε₁ often grazes zero, so the plasmon can be many eV wide, and another zero could have counted. Its energy hasn't been tested against measurement."], "structure": {"cell": {"a": 8.78, "b": 4.077, "c": 8.451, "beta": 108.3}, "sites": [["Zr", "4i", 0.3158, 0, 0.7738], ["Pt", "4i", 0.0296, 0, 0.3384], ["Pt", "4i", 0.3444, 0, 0.1102], ["Zn", "2a", 0, 0, 0], ["Zn", "4i", 0.3528, 0, 0.4431]], "relaxed_in": "r²SCAN", "starting_structure": "a calculated one from the Alexandria database"}, "values": {"unscreened_plasma_energy_of_free_electrons_eV": 3.76, "least_unscreened_plasma_energy_over_polarisations_eV": 2.61, "polarisation_of_plasmon_and_onset": "in the direction in which the crystal conducts best", "lowest_plasmon_eV": 14.23, "interband_onset_eV": null, "reflectance_percent": {"450 nm": 50, "550 nm": 51, "633 nm": 57, "650 nm": 57}, "permittivity_at_633_nm": {"ε1": -0.22, "ε2": 24}, "interband_ε2": {"0.5 eV": 49, "0.75 eV": 40, "1 eV": 32, "1.25 eV": 27, "1.5 eV": 27, "2 eV": 23, "3 eV": 17, "5 eV": 11}, "plasmonic_quality_−ε1/ε2_at_633_nm": 0.01, "colour_CIELAB": {"L*": 77, "a*": 3, "b*": 2, "C*": 4}, "sunlight_absorbed_by_an_opaque_piece_percent": 44, "daylight_through_a_10_nm_film_percent": 23, "width_of_hyperbolic_range_eV": 0.0, "absorption_of_a_small_sphere_in_water_um2_per_um3": {"400 to 700 nm": 13, "700 to 1350 nm": 4.4}, "mean_interband_ε2_from_800_to_2500_nm": 34}, "ground_state": {"method": "r²SCAN", "program": "dft", "energy_above_hull_meV_per_atom": 53, "magnetic_order": "none"}, "notes_on_the_results": {"notes": ["The free electrons' plasma energy is 3.76 eV (4.5 at 29° from c, 3.9 along b and 2.6 at 47° from a). The plasmon is given for light polarised in the direction in which the crystal conducts best. That polarisation's ε₁ first rises through zero at 2.13 eV, but with an ε₂ of 14 that is too damped to count as a plasmon. The lowest zero that is sharp, or has little loss, is the plasmon at 14.23 eV.", "Up to 8 eV, the mean ε₂ of the transitions between bands has a local peak of 50 at 0.5 eV. For light polarised in the direction in which the crystal conducts best, the ε₂ of the transitions between bands is already over 1 at 0.3 eV, the lowest energy that is looked at, so no onset is given. A clear window, in which it stays under 1 just above the plasmon, is looked for only where the plasmon lies under 5 eV.", "At 633 nm, by axis, ε is −2.9 + 18i at 27° from a, 0.92 + 28i at 45° from c and 1.3 + 26i along b. Depending on the polarisation, the reflectance runs from 54 to 60%, a contrast of 6 points.", "The absorption of a small sphere of it in water has no strong, clear peak between 0.5 and 5 eV, but rises to 44 μm² per μm³ by 5 eV. The sphere's plasmon needs ε₁ near −3.5 and a small ε₂.", "From 2.88 eV to 5.10 eV, ε₁ is negative for one polarisation and positive for another, and that is the widest of several such stretches. But to count as hyperbolic it has to be larger in size than ε₂ in both, and no such range is 0.05 eV wide. Within that stretch it comes nearest at 3.44 eV, where ε is −1.8 + 14i at 39° from c and 2.9 + 13i at 21° from a."]}, "run_times": {"this_property": ["r²SCAN single point with independent-particle optics (9 atoms, 480 k-points, 240-point k-mesh for the optics, 141 bands, k·p interpolation between the k-points): 60 s on 16 vCPUs (AMD EPYC)."]}}